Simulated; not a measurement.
{"reaction": "TeH(SiMe3) → Te + SiHMe3", "what": "Reductive elimination of H–SiMe3 from hydrido(trimethylsilyl)tellurium, in the gas", "ligands": {"SiMe3": "trimethylsilyl"}, "about": "Each species is calculated as one uncharged molecule in vacuum, in its lowest form found, whatever its form in a real solid, liquid or vapour. Molecules are chosen to fill series, and some have never been made.", "series": ["Reductive elimination of H–SiMe3 from MH(SiMe3), in the gas", "Reductive elimination of H–X from TeHX, in the gas"], "method": {"program": "The DFT code, in Gaussian basis sets, with all electrons and scalar relativity (X2C).", "structures": "Shapes, conformers and spins were searched with the learned potential OrbMol-v2. The lowest few of each spin were then relaxed in PBE0-D3(BJ), which also gave the harmonic vibrations. That used x2c-TZVPPall on C and H, and the energies' basis on other atoms.", "energies": "Single points on those structures, each with a search for lower electronic states, in x2c-TZVPPall (quadruple zeta from K on) with added diffuse functions, and with no counterpoise correction. Open shells are unrestricted, and so is a singlet where that lowers it. Each species has the spin that is lowest in ωB97M-V, which is the main method. ωB97M(2) is a double hybrid.", "CCSD(T)": "On restricted Hartree–Fock orbitals, in x2c-TZVPPall, plus MP2's change on going to x2c-QZVPPall with added diffuse functions. Hf to Hg instead have cc-pwCVTZ-PP and cc-pwCVQZ-PP, with core potentials. The valence is correlated, with any shells just under it, and the rest is frozen. It isn't extrapolated to a complete basis.", "thermal_terms": "An ideal gas at 1 bar, of rigid rotors with PBE0-D3(BJ)'s unscaled harmonic vibrations. The entropy of modes under about 100 cm⁻¹ is damped by Grimme's formula. Only one conformer counts, so entropies and free energies of floppy molecules are rough. All the methods share these terms, and the spin–orbit shift.", "charges_and_bond_orders": "Intrinsic charges and spin populations come from the DFT code's own form of intrinsic atomic orbitals, and bond orders are Wiberg–Mayer indices in similar orbitals.", "spin_orbit_coupling": "Only degenerate radicals' first-order lowering is counted, from their PBE0 orbitals, or for a free atom from the DFT code's built-in PBE atom."}, "check_against_measurements": "This reaction counts as unchecked, as the check had too few cases like it. On 16 measured enthalpies of reductive elimination (of H2, CH4, SiH4 or a halogen, mostly from groups 13 and 14), ωB97M-V is off by a mean of 11 kJ/mol (3.7%), and passes the marks that were set beforehand.", "check_of_the_search": "Of 139 random reactions that were searched again, with 2.5 times the effort and other random starts, 0 of 263 species and 2 of 32 saddles came out over 4 kJ/mol lower. The largest fall in a barrier was 41 kJ/mol (13%). The reaction enthalpies moved by a mean of 0.1 kJ/mol (0.04%). That leaves out 1 whose repeat hadn't ended.", "doubts": ["Te has a degenerate ground state, whose spin–orbit lowering (about 27 kJ/mol to first order) is treated only roughly, and may be missed in part or wholly. Every method shares that error."], "products_less_reactants": {"enthalpy_at_298_K_kJ_per_mol": {"ωB97M-V": 160.8, "PBE0-D3(BJ)": 179.7, "r²SCAN-D4": 171.1, "ωB97M(2)": 170.8, "CCSD(T)": 165.9}, "agreement": "The 5 values agree on its sign. They span 19 kJ/mol, or 12% of ωB97M-V's.", "its_parts_kJ_per_mol": {"ωB97M-V electronic energy": 185.7, "spin–orbit shift": -26.6, "PBE0-D3(BJ) zero-point energy": 1.9, "heating to 298 K": -0.2}, "PBE0-D3(BJ)_entropy_at_298_K_J_per_mol_K": 106, "ωB97M-V_Gibbs_energy_at_1_bar_kJ_per_mol": {"298 K": 129, "500 K": 107, "700 K": 86}, "D3(BJ)_dispersion's_part_of_PBE0's_value_kJ_per_mol": 12.3}, "barrier": {"path": "One step, in the reactant's spin, in which a hydrogen moves from the centre to the ligand, which leaves. No other mechanism was searched, and one may be faster. No saddle in the product's spin was searched, nor the crossing to it, so the real rate may be higher or lower by powers of ten.", "no_result": "The learned potential OrbMol-v2 found a saddle point, but neither PBE0-D3(BJ) nor ωB97M-V gave one from it that joins these reactants and products. That doesn't show that there is none."}, "species": [{"species": "TeH(SiMe3)", "name": "hydrido(trimethylsilyl)tellurium", "formula": "C3H10SiTe", "spin": "singlet", "starts_relaxed": {"by the learned potential": 24, "by DFT, until clearly higher": 2}, "in_PBE0-D3(BJ)": {"bonds_to_the_centre": [{"ligand": "H", "count": 1, "distances_Å": {"Te–H": 1.659}, "bond_order": 0.99, "relaxed_force_constant_N_per_m": 271, "ligand's_intrinsic_charge_e": -0.02}, {"ligand": "SiMe3", "count": 1, "distances_Å": {"Te–Si": 2.519}, "bond_order": 0.95, "relaxed_force_constant_N_per_m": 152, "ligand's_intrinsic_charge_e": 0.17}], "angles_degrees": {"H–Te–Si": [92]}, "centre's_charge_e": {"intrinsic": -0.15, "Bader": -0.31}, "dipole_moment_D": 2.01, "highest_filled_level_eV": -6.16, "orbital_gap_eV": 5.61, "zero_point_energy_kJ_per_mol": 309.6, "entropy_at_298_K_J_per_mol_K": 408, "strongest_harmonic_infrared_bands_[cm⁻¹,km/mol]": [[330, 24], [628, 25], [861, 328], [1271, 78], [2145, 38]], "atoms_Å": "Te 0.000 0.000 0.000; H -0.401 1.241 1.025; C -1.032 -0.112 -3.348; Si -1.259 1.060 -1.908; C -0.531 2.738 -2.290; C -3.066 1.226 -1.457; H -1.439 -1.100 -3.124; H 0.023 -0.225 -3.604; H -1.553 0.277 -4.227; H -0.611 3.405 -1.430; H -1.062 3.200 -3.128; H 0.524 2.654 -2.555; H -3.623 1.672 -2.286; H -3.192 1.864 -0.581; H -3.502 0.252 -1.231"}}, {"species": "Te", "name": "tellurium atom", "formula": "Te", "spin": "triplet", "⟨S²⟩_in_ωB97M-V": 2.003, "spins_tried": ["singlet", "triplet"], "electronic_energies_of_other_low_spins_over_this_one_kJ_per_mol": {"broken-symmetry singlet (a mixture of spins, with ⟨S²⟩ = 1.01 in ωB97M-V)": {"ωB97M-V": 29.7, "PBE0-D3(BJ)": 32.4, "r²SCAN-D4": 31.2, "ωB97M(2)": 35.5}}, "in_PBE0-D3(BJ)": {"centre's_intrinsic_spin_population": 2.0, "dipole_moment_D": 0.0, "highest_filled_level_eV": -6.29, "orbital_gap_eV": 2.26, "zero_point_energy_kJ_per_mol": 0.0, "entropy_at_298_K_J_per_mol_K": 183, "atoms_Å": "Te 0.000 0.000 0.000"}}, {"species": "SiHMe3", "name": "trimethylsilane", "formula": "C3H10Si", "smiles": "C[SiH](C)C", "spin": "singlet"}], "run_times": ["search over shapes, conformers and spins, with the learned potential OrbMol-v2, 2 runs (14 to 15 atoms): 14 to 61 s each on 4 vCPUs (AMD EPYC).", "PBE0-D3(BJ) relaxations and vibrations, in the DFT code (15 atoms): 168 s on 8 vCPUs (AMD EPYC).", "single points in four functionals, with PBE0's charges and bond orders, in the DFT code (15 atoms): 103 s on 8 vCPUs (AMD EPYC).", "PBE0-D3(BJ) relaxations and vibrations, in the DFT code, 2 runs (1 to 14 atoms): 22 to 31 s each on 4 vCPUs (AMD EPYC).", "single points in four functionals, with PBE0's charges and bond orders, in the DFT code, 3 runs (1 to 14 atoms): 12 to 44 s each on 4 vCPUs (AMD EPYC).", "PBE0 single points without and with spin–orbit coupling, in the DFT code, 3 runs (1 to 15 atoms): 5 to 14 s each on 4 vCPUs (AMD EPYC).", "CCSD(T) in a triple-zeta basis, and MP2 in a quadruple-zeta one, in the DFT code, 2 runs (14 to 15 atoms): 29 to 92 s each on 16 vCPUs (AMD EPYC, Intel Xeon).", "CCSD(T) in a triple-zeta basis, and MP2 in a quadruple-zeta one, in the DFT code (1 atoms): 10 s on 4 vCPUs (AMD EPYC).", "search for the saddle point, with the learned potential OrbMol-v2 (15 atoms): 236 s on 4 vCPUs (AMD EPYC).", "PBE0-D3(BJ) saddle search and vibrations, in the DFT code (15 atoms): 514 s on 8 vCPUs (AMD EPYC).", "ωB97M-V saddle search, relaxations and vibrations, in the DFT code (15 atoms): 4,394 s on 8 vCPUs (AMD EPYC)."]}